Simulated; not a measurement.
{"property": "binding energies and charge levels of a defect pair", "host": "zinc-blende GaAs", "formula": "GaAs", "space_group": "F-43m", "defect": "Mg on a site of Ga next to O on a site of As", "symbol": "Mg_Ga–O_As", "method": "The defects' values and the gaps are calculated by DFT, and not measured. The main ones are the hybrid HSE06's, with r²SCAN's beside them where those were obtained. The program is the DFT code, a plane-wave PAW code, at 420 eV, with one mean-value k-point in each supercell. In every functional the cell is held at r²SCAN's lattice, and the host's sites and the distances between them are r²SCAN's. At each charge r²SCAN relaxed many starts in the small cell (sites, bonds made or broken, spins and random moves), and the best of those in the main cell. HSE06 then relaxed the best few at the charges that might be stable, with further starts where a carrier might settle on one atom. In the main cell the lowest states' energies add r²SCAN's change from that k-point to a 2×2×2 mesh. Charged cells have Kumagai and Oba's correction (Phys. Rev. B 89, 195205), by our own code, with the static permittivity. Band edges are the perfect crystal's in the same functional, a hybrid's from a coarse mesh plus r²SCAN's change to a fine one, and they aren't shifted to the measured gap. As a check of the size, r²SCAN's lowest structures were relaxed again in the large cell. There is no spin–orbit coupling, dispersion term or vibrational energy. Each run's spin is collinear and fixed. Open shells with no net spin were tried only on dangling bonds in a covalent crystal, or where some moments had turned over by themselves. Holes on separate anions were mostly tried only with parallel spins, so their net spin is undecided.", "known_error": "Against 60 measured levels of pairs, most of them in Si and none a deep one in an oxide, this method's HSE06 missed by 0.09 eV on average and by at most 0.42, so close levels or spins may be in the wrong order, and 14 of the 60 came out metastable or at or beyond a band's edge. Against 18 measured binding energies HSE06 missed by 0.21 eV on average and by at most 0.74, nearly always binding too strongly. Other functionals' values weren't checked against measurements. Levels in wide-gap oxides and nitrides are probably less sure, since they move with the share of exact exchange. The large cell moved about 95% of r²SCAN's levels and bindings by 0.09 eV or less, though it tends to move a layered host's further. Searching 61 defects again, with three times the random moves, found a lower state in HSE06 for 5 of them, by 0.2 to 0.5 eV, and at 7 of 183 stable charges.", "definitions": "The two parts are nearest neighbours of their kinds of site, and an interstitial lies beside its partner or on an atom beside it. A binding energy is the separate parts' energy less the pair's, so it's positive where they attract. At a fixed charge the parts share it in the cheapest way that their counted states allow, which may leave a hole (h⁺) or an electron (e⁻) to the crystal. At a given Fermi level each has its own stable charge, and electrons come and go at that level. A neutral defect is the lowest of its neutral state and its charged ones with their carriers given to the crystal, at the band's edge or self-trapped. Each charge has the lowest sites, shape and spin that were found for it, so a level may join states on unlike sites. Levels are thermodynamic. Stable charges, structures and unlabelled values are HSE06's. A level at or just beyond an edge is of a localised state, and may lie inside the real gap, above all where HSE06's is too narrow. Another functional's values are for the same charges, from its own valence band, and may lie outside its own gap. They're left out where no such state was obtained in it, or its lowest isn't counted. A state isn't counted if a carrier has over 30% of its weight spread on the far half of the atoms, so shallow, hydrogen-like levels are missing, and such a donor or acceptor shows as charged across the gap. Nor is one in which the host breaks down at an extreme charge, by joining its anions with more holes than the parts bring or by further atoms leaving their sites, though most that have a milder charge's shape do count, as do most pairs with v_O at +2. Such states weren't searched in full. A state's energy is its cell's less the perfect cell's, with its electrons exchanged at the valence band's top and no reservoir for its atoms. Its nearest atoms are in Å from its middle. An atom's moment is the spin in its share of the cell, which can be a neighbour's dangling bond's. A small v is a vacancy.", "notes_with_values_in_HSE06_unless_they_name_another_method": ["Some of these results are doubtful; see the notes after them."], "band_gap_eV": {"HSE06": 1.35, "r2SCAN": 0.96}, "binding_energies": {"at_fixed_charge": [{"reaction": "Mg_Ga(-1) + O_As(+1) → Mg_Ga–O_As(0)", "binding_eV": {"HSE06": 1.37, "r2SCAN": 1.35, "r2SCAN_in_the_large_cell": 1.34}}, {"reaction": "Mg_Ga(-1) + O_As(0) → Mg_Ga–O_As(-1)", "binding_eV": {"HSE06": 1.17, "r2SCAN": 1.16, "r2SCAN_in_the_large_cell": 1.15}}, {"reaction": "Mg_Ga(-1) + O_As(-1) → Mg_Ga–O_As(-2)", "binding_eV": {"HSE06": 0.81, "r2SCAN": 0.81, "r2SCAN_in_the_large_cell": 0.79}}], "by_fermi_level_in_HSE06": [{"fermi_level": "the valence band's top", "reaction": "Mg_Ga(-1) + O_As(+1) → Mg_Ga–O_As(0)", "binding_eV": {"HSE06": 1.37}}, {"fermi_level": "mid-gap", "reaction": "Mg_Ga(-1) + O_As(+1) → Mg_Ga–O_As(0)", "binding_eV": {"HSE06": 1.37}}, {"fermi_level": "the conduction band's bottom", "reaction": "Mg_Ga(-1) + O_As(-1) → Mg_Ga–O_As(-2)", "binding_eV": {"HSE06": 0.81}}], "between_neutral_defects_in_HSE06": {"binding_eV": {"HSE06": 2.41}, "with_their_carriers_in_the_crystal": ["Mg_Ga(-1)"]}, "further_apart_in_r2SCAN": {"charge": 0, "about": "Some pairings beyond nearest neighbours, on the nearest pair's kinds of site, each relaxed once at its spin, with no search. A negative energy means that it's bound more strongly.", "pairings": [{"sites_apart_Å": 4.7, "energy_above_the_nearest_pair_eV": {"r2SCAN": 1.1}}]}}, "stable_charges_in_HSE06": [0, -1, -2], "charge_transition_levels": [{"transition": "(0/-1)", "above_valence_band_eV": {"HSE06": 1.24, "r2SCAN": 0.95, "r2SCAN_in_the_large_cell": 0.95}, "below_conduction_band_in_HSE06_eV": 0.11}, {"transition": "(-1/-2)", "above_valence_band_eV": {"HSE06": 1.26, "r2SCAN": 1.04, "r2SCAN_in_the_large_cell": 1.04}, "below_conduction_band_in_HSE06_eV": 0.09}], "parts_alone": {"Mg_Ga": {"stable_charges_in_HSE06": [-1], "charge_transition_levels": []}, "O_As": {"stable_charges_in_HSE06": [1, -1], "charge_transition_levels": [{"transition": "(+1/-1)", "above_valence_band_eV": {"HSE06": 0.97, "r2SCAN": 0.73, "r2SCAN_in_the_large_cell": 0.72}, "below_conduction_band_in_HSE06_eV": 0.38}], "levels_of_metastable_charges_between": [{"transition": "(+1/0)", "above_valence_band_eV": {"HSE06": 1.04, "r2SCAN": 0.76, "r2SCAN_in_the_large_cell": 0.76}, "below_conduction_band_in_HSE06_eV": 0.31}, {"transition": "(0/-1)", "above_valence_band_eV": {"HSE06": 0.9, "r2SCAN": 0.7, "r2SCAN_in_the_large_cell": 0.69}, "below_conduction_band_in_HSE06_eV": 0.44}]}}, "states": [{"method": "HSE06, with r²SCAN's change to the finer mesh in its energy", "charge": 0, "stable_for_fermi_levels_eV": [0.0, 1.24], "net_spin_μB": 0, "structure": "One Mg lies 0.58 Å from a 4-fold site of Ga, with 1 O at 2.01 Å, 3 As at 2.60 to 2.64 Å and 2 Ga at 3.31 Å. One O lies 0.50 Å from a 4-fold site of As, with 2 Ga at 1.95 Å and 1 Mg at 2.01 Å. Those two atoms are 2.01 Å apart.", "energy_eV": {"HSE06": 6150.462}, "of_which_Kumagai_Oba_correction_eV": 0, "nearest_atoms": ["Mg -0.73 0.49 0.49", "O 0.73 -0.49 -0.49", "Ga 1.66 -1.80 0.61", "Ga 1.66 0.61 -1.80", "As 0.29 2.18 2.18", "As -2.49 -0.62 2.12", "As -2.48 2.12 -0.62", "Ga -1.41 -2.31 -2.31"], "next_state_found": {"method": "HSE06, with r²SCAN's change to the finer mesh in its energy", "higher_by_eV": {"HSE06": 0.14}, "net_spin_μB": 0, "structure": "One Mg lies 0.56 Å from a 4-fold site of Ga, with 1 O at 2.10 Å and 3 As at 2.62 Å. One O lies on a 4-fold site of As, with 1 Mg at 2.10 Å and 3 Ga at 2.14 to 2.16 Å. Those two atoms are 2.10 Å apart."}}, {"method": "HSE06, with r²SCAN's change to the finer mesh in its energy", "charge": -1, "stable_for_fermi_levels_eV": [1.24, 1.26], "net_spin_μB": 1, "structure": "One O lies 0.67 Å from a 4-fold site of As, with 2 Ga at 1.93 Å and 1 Mg at 2.00 Å. One Mg lies 0.64 Å from a 4-fold site of Ga, with 1 O at 2.00 Å, 3 As at 2.63 to 2.65 Å and 2 Ga at 3.31 Å. Those two atoms are 2.00 Å apart. Its largest moments, in μB, are 0.41 on Ga.", "energy_eV": {"HSE06": 6151.7}, "of_which_Kumagai_Oba_correction_eV": 0.14, "nearest_atoms": ["O -0.42 0.80 -0.42", "Mg 0.42 -0.80 0.42", "Ga 0.62 1.64 -1.81", "Ga -1.81 1.64 0.62", "As 2.14 0.21 2.14", "As -0.64 -2.55 2.10", "As 2.10 -2.55 -0.64", "Ga -2.01 -1.25 -2.01"], "next_state_found": {"method": "HSE06, with r²SCAN's change to the finer mesh in its energy", "higher_by_eV": {"HSE06": 0.22}, "net_spin_μB": 1, "structure": "One Mg lies 0.57 Å from a 4-fold site of Ga, with 1 O at 2.07 Å, 3 As at 2.62 to 2.63 Å and 3 Ga at 3.34 Å. One O lies on a 4-fold site of As, with 1 Mg at 2.07 Å and 3 Ga at 2.11 to 2.12 Å. Those two atoms are 2.07 Å apart. Its largest moments, in μB, are 0.10 on Ga, 0.10 on Ga and 0.10 on Ga."}}, {"method": "HSE06, with r²SCAN's change to the finer mesh in its energy", "charge": -2, "stable_for_fermi_levels_eV": [1.26, 1.35], "net_spin_μB": 0, "structure": "One O lies 0.96 Å from a 4-fold site of As, with 2 Ga at 1.90 Å and 1 Mg at 2.00 Å. One Mg lies 0.84 Å from a 4-fold site of Ga, with 1 O at 2.00 Å, 3 As at 2.69 to 2.74 Å and 3 Ga at 2.87 to 3.26 Å. Those two atoms are 2.00 Å apart.", "energy_eV": {"HSE06": 6152.961}, "of_which_Kumagai_Oba_correction_eV": 0.448, "nearest_atoms": ["O -0.29 0.91 -0.29", "Mg 0.29 -0.91 0.29", "Ga -1.78 1.58 0.67", "Ga 0.67 1.58 -1.78", "As 2.10 -2.69 -0.61", "As -0.61 -2.69 2.10", "As 2.11 0.03 2.11", "Ga -1.71 -1.33 -1.72", "As 2.27 2.96 -0.57", "As -0.57 2.96 2.27"], "next_state_found": {"method": "HSE06, with r²SCAN's change to the finer mesh in its energy", "higher_by_eV": {"HSE06": 0.09}, "net_spin_μB": 0, "structure": "One Ga lies between the sites, with 1 O at 1.93 Å, 3 As at 2.55 to 3.25 Å, 1 Ga at 2.56 Å and 1 Mg at 3.17 Å. One Mg lies 0.51 Å from a 4-fold site of Ga, with 1 O at 1.96 Å, 3 As at 2.56 to 2.67 Å and 1 Ga at 3.17 Å. One O lies 0.80 Å from a 4-fold site of As, with 2 Ga at 1.88 to 1.93 Å and 1 Mg at 1.96 Å. A 4-fold site of Ga is empty, 1.21 Å from the Ga, 3.64 Å from the Mg and 2.49 Å from the O."}}], "search": {"charges_tried": [-4, -3, -2, -1, 0, 1, 2], "r2SCAN_relaxations_in_the_small_cell": 311, "r2SCAN_relaxations_in_the_main_cell": 30, "HSE06_relaxations": 10}, "host_crystal": {"lattice": "relaxed in r²SCAN", "primitive_cell_Å": ["2.8335 -2.8335 0.0000", "-2.8335 0.0000 -2.8333", "2.8335 2.8335 0.0000"], "atoms_Å": ["Ga 0.0000 0.0000 0.0000", "As 1.4167 -1.4167 -1.4167"], "static_permittivity_in_r2SCAN_xx_yy_zz": [13.6, 13.6, 13.6], "supercells": {"small": {"atoms": 64, "nearest_image_Å": 11.3}, "main": {"atoms": 216, "nearest_image_Å": 17.0, "matrix": [[3, 6, 3], [3, 0, 3], [3, 0, -3]], "k_point": [0.23, -0.23, -0.25]}, "large": {"atoms": 440, "nearest_image_Å": 23.7}}}, "notes_on_the_results": {"notes_with_values_in_HSE06_unless_they_name_another_method": ["O_As(-1) has more of the host's atoms off their sites than at +1, so its further carriers may be held by the rearranged host as much as by the defect."]}, "run_times": ["search of many r²SCAN relaxations, four at a time, in the small cell, 11 runs (64 atoms): 618 to 1,995 s each on 16 vCPUs (AMD EPYC).", "r²SCAN relaxation, in the main cell: 72 s on 32 vCPUs (AMD EPYC).", "r²SCAN relaxation, in the main cell, 31 runs: 7 to 18 s each on one H100.", "HSE06 band edges, in the primitive cell (2 atoms): 15 s on 32 vCPUs (AMD EPYC).", "r²SCAN band edges, in the primitive cell, 2 runs (2 atoms): 6 to 25 s each on 32 vCPUs (AMD EPYC).", "HSE06 relaxation, in the main cell, 11 runs: 16 to 52 s each on one H100.", "r²SCAN single point, in the main cell on 2×2×2 k-points: 273 s on 32 vCPUs (AMD EPYC).", "r²SCAN single point, in the main cell on 2×2×2 k-points, 14 runs: 11 to 20 s each on one H100.", "r²SCAN single point, in the main cell, 6 runs: 5 to 8 s each on one H100.", "r²SCAN relaxation, in the large cell, 4 runs: 14 to 32 s each on one H100."]}